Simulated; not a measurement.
{"formula": "Ag2SnTe2Se", "space_group": "Cmc2_1", "property": "point defect", "of": {"defect": "Ag vacancy"}, "method": {"name": "r²SCAN+rVV10 supercell at one k-point, searched from several starting structures in PBEsol, corrected for its size, and set against HSE06's band edges", "program": "VASP 6.6.1, with our DFT code for the band edges and the permittivity, and pydefect 0.10.1 for the correction"}, "notes": ["The remaining notes are on the crystal's structure and ground state.", "The ground state's two gaps alone don't show whether spin–orbit coupling has inverted the bands.", "r²SCAN+rVV10 puts Cu's and Ag's filled d levels too high, so such a compound's gap is typically 0.6 to 1.1 eV too narrow, and can close."], "caution": "Some of these results are doubtful; see the notes after them.", "structure": {"cell": {"a": 13.449, "b": 7.629, "c": 7.246}, "sites": [["Ag", "8b", 0.1559, 0.1683, 0], ["Sn", "4a", 0, 0.3402, 0.494], ["Te", "8b", 0.1681, 0.1746, 0.379], ["Se", "4a", 0, 0.3385, 0.8631]], "relaxed_in": "r²SCAN+rVV10", "starting_structure": "a calculated one from the Alexandria database"}, "values": {"host_band_gap_eV": 0.54, "stable_charges": [0, -1], "transition_levels": [{"charges": "0/-1", "above_valence_band_eV": 0.08, "below_conduction_band_eV": 0.45, "kind": "shallow acceptor"}], "formation_energy_with_fermi_level_at_valence_band_top_eV": {"0": 0.49, "-1": 0.57}, "formation_energy_with_fermi_level_in_mid_gap_eV": 0.3, "growth_for_these_energies": {"favours_the_defect": "most", "chemical_potentials_from_elements_at_0_K_eV": {"Ag": -0.12}, "in_equilibrium_with": ["the phases into which the crystal would decompose, in its place", "elemental Te", "solid Ag₂Te from the Materials Project"]}}, "ground_state": {"method": "r²SCAN+rVV10", "program": "our DFT code", "energy_above_hull_meV_per_atom": 58, "magnetic_order": "none"}, "notes_on_the_results": {"notes": ["Charges from +1 to −1 were calculated, in a supercell of 48 atoms whose images lie 10.5 Å apart. There, at one mean-value k-point, away from Γ, VASP relaxed six defect structures with PBEsol, and then, with r²SCAN+rVV10, the best at each charge that the defect held. A relaxation stops, often at its first step in the second functional, once it is predicted to gain under 4 meV more in the first or 8 meV in the second, and that gain is counted. One that runs out of steps may have up to 50 meV left. The size correction (after Kumagai and Oba) uses a static permittivity of 12.0 to 14.3 by axis, from our DFT code's perturbation theory with r²SCAN. That functional gives this crystal a direct gap of only 0.20 eV, so the permittivity is a rough one, from a coarse k-mesh that avoids the points of high symmetry.", "Aligned by the mean electrostatic potential, HSE06's valence-band top lies 0.27 eV below r²SCAN+rVV10's, and its conduction-band bottom 0.11 eV above r²SCAN+rVV10's, whose gap is 0.15 eV with the supercell's settings. These values leave out spin–orbit coupling, which narrows the ground state's gap by 0.09 eV. Unless it is said below, a deep level stays put while those edges move, so its depth changes by that edge's shift.", "The level (0/−1) is shallow: no deeper state of its hole was found by a search that began in PBEsol, and a hydrogen-like model with a calculated band mass of 1 free-electron masses binds it by roughly 0.082 eV.", "At a charge of −1, its nearest Se (at first 2.66 Å away) moves about 0.15 Å inwards, and its 3 nearest Te (at first 2.75 to 2.79 Å away) move about 0.3 Å inwards.", "These energies put the crystal 58 meV per atom above its competing phases of other formulas, so it is taken as level with them, which narrows the chemical potentials' range or fixes them.", "No growth is in equilibrium with so unstable a crystal. Its own atoms' chemical potentials are on average 0.06 eV higher than those that are used, and one element's may be many times that, which would shift the formation energies, but not the levels."], "on_the_method": {"known_error": "This sort of defect wasn't checked systematically, but donors' levels deeper than 0.1 eV were 0.4 eV from measured ones on average, and anion vacancies' 0.6 eV; formation energies were 0.5 eV off for Schottky and Frenkel pairs, nearly all in halides, and a like calculation of neutral oxygen vacancies was 0.8 eV off."}}, "run_times": {"this_property": ["Our DFT code, r²SCAN single point, 2 runs (12 atoms): 32 s (36 k-points) and 43 s (5×5×5 k-mesh) on 4 vCPUs (Intel Xeon).", "Our DFT code, r²SCAN single point with band energies, 2 runs (12 atoms, 72 k-points): 37 s (bands at 11 k-points) and 3.5 min (bands at 76 k-points) on 4 vCPUs.", "Our DFT code, HSE06 single point with band energies, 2 runs (12 atoms, 48 k-points): 4.6 min (bands at 2 k-points) and 5.1 min (bands at 4 k-points) on 16 vCPUs (AMD EPYC).", "Our DFT code, HSE06 single point (12 atoms, 48 k-points): 3.4 min on 16 vCPUs (AMD EPYC).", "Our DFT code, r²SCAN single point with band energies (12 atoms, 64 k-points, bands at 4 k-points): 21 s on 4 vCPUs (AMD EPYC).", "Our DFT code, r²SCAN DFPT permittivity and Born charges with their ground state (12 atoms, 3×3×3 k-mesh): 3.4 min on 16 vCPUs (AMD EPYC).", "Our DFT code, r²SCAN DFPT Γ-point phonons with their ground state (12 atoms, 3×3×3 k-mesh): 40 min on 16 vCPUs (AMD EPYC).", "pydefect, finite-size charge corrections, 5 runs: 2 to 3 s each on 4 vCPUs (AMD EPYC), summing to 11 s.", "Its runs, timed or not, include those on the perfect crystal, and any on an element, but not those behind its hull of competing phases."]}}